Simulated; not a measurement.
{"formula": "K3Ni2O4", "space_group": "P2_1/m", "property": "magnetocrystalline anisotropy and orbital moments", "method": {"name": "r²SCAN with spin–orbit coupling, by second variation with a local stand-in for r²SCAN's exchange–correlation kernel in the spins' response", "program": "dft", "known_error": "Our tests hardly cover such a crystal, and so don't give its error."}, "notes": ["These values belong to the calculated collinear order, which may well not be the real one, and another order would have others.", "Orbital moments are means over a site's atoms, within atomic spheres, in second variation, and positive where parallel to the atom's spin.", "The finest k-mesh has 480 points, with 160 empty bands and a smearing of 0.05 eV.", "An element's sites are numbered as they come in the structure.", "The remaining notes are on the crystal's structure and ground state.", "In our tests on oxides, the gap in r²SCAN with a U missed measured ones by 0.5 eV on average, and was about as often too wide as too narrow.", "r²SCAN+U can choose the wrong magnetic order, or give one to a crystal that really has none.", "With a U, an order of the d orbitals can distort a crystal far more than it really does."], "caution": "Some of these results are doubtful; see the notes after them.", "structure": {"cell": {"a": 5.386, "b": 10.525, "c": 5.472, "beta": 112.19}, "sites": [["K", "2e", 0.2924, 0.25, 0.7078], ["K", "4f", 0.3472, 0.5719, 0.6472], ["Ni", "2a", 0, 0, 0], ["Ni", "2e", 0.9381, 0.25, 0.0745], ["O", "4f", 0.1378, 0.1159, 0.2772], ["O", "4f", 0.2602, 0.616, 0.1337]], "relaxed_in": "r²SCAN+U (U = 2.4 eV on Ni)", "starting_structure": "a measured one from the Crystallography Open Database"}, "values": {"anisotropy_constant_MJ_per_m3": 0.15, "anisotropy_energy_meV_per_magnetic_atom": 0.14, "easy_axis": "[1 0 −0.19]", "hard_axis": "[0.54 0 1]", "direction_is_clear_of_the_known_error": null, "spin_magnetisation_T": 0.08, "orbital_moments_μB": {"spins along [1 0 −0.19]": {"Ni1": 0.027, "Ni2": 0.017, "O2": 0.002}, "spins along b": {"Ni1": 0.052, "Ni2": 0.035, "O2": 0.003}}}, "ground_state": {"method": "r²SCAN+U", "program": "dft", "energy_above_hull_meV_per_atom": 0, "magnetic_order": "ferromagnetic", "kind_of_order_is_decided_in_this_method": false}, "notes_on_the_results": {"notes": ["These values may be far off, even in sign, since it is an insulator whose Ni has 4 of one spin's d orbitals, and 3 of the other's, over 80% full.", "Spin–orbit coupling is added to the collinear state by second variation. In r²SCAN the spin moments within atomic spheres are Ni1 0.48, Ni2 0.24, O2 0.12 μB. This calculation leaves out the U, so its moments and gap differ from the ground state's. Without spin–orbit coupling, and on a rough k-mesh, the gap is about 0.3 eV.", "The easiest direction comes out as [1 0 −0.19]. Spins along b cost 0.136 meV per magnetic atom more, and along [0.54 0 1], the hardest, 0.202. The barrier between the first two is K = 0.152 MJ/m³. In our tests on insulators semilocal functionals have missed by as much as this K, so which direction is easiest is in some doubt.", "In meV per magnetic atom, the energy along b less that along [1 0 −0.19] is made of +0.140 from spin–orbit coupling in second variation and −0.004 from the dipolar fields of every atom's moment, an anion's too (without a sample's shape). Half the change in each element's spin–orbit energy is K +0.000, Ni +0.130, O +0.015. That splits what two elements cause together equally between them, and would add up to the first part if second order were exact.", "The anisotropy field 2|K|/M would be 4.7 T and the hardness 5.39, but no field, magnetic hardness or energy product is given as a value where μ₀M is under 0.2 T.", "The DFT code's own check of how the spins respond is poor here, so second variation may be far off a self-consistent result.", "The anisotropy is for 0 K, and includes the dipolar energy. We haven't tested the orbital moments against measurements. The anisotropy belongs to the distorted crystal, and can be quite different in space group Cmcm, with which the relaxation began.", "The remaining notes are on the crystal's structure and ground state.", "The crystal's structure is within 0.1 Å of space group Cmcm.", "The crystal's relaxation began in space group Cmcm with 18 atoms in the primitive cell, and didn't keep that symmetry.", "The magnetic order is undecided, since the lowest states are too close to rank with confidence.", "The gap depends on the order: in r²SCAN+U and on the same k-points, another state, with opposed spins and no net moment, has a gap that is 0.06 eV wider."]}, "run_times": {"this_property": ["r²SCAN single point with force-theorem magnetic anisotropy, 4 runs (18 atoms, 60 k-points, spin-polarised): from 50 s to 2.5 min (480-point k-mesh for the non-self-consistent bands) on 16 vCPUs (AMD EPYC), summing to 6.9 min.", "pymatgen, Ewald sums of magnetic dipoles: 1 s on 4 vCPUs (Intel Xeon).", "Together these used 1.8 vCPU-hours."]}}